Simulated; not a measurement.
{"formula": "RuRh2Zn", "space_group": "P4/mmm", "property": "optical response and colour of a metal", "method": {"name": "r²SCAN", "program": "dft", "known_error": "In our tests on 21 metals, its reflectance near 633 nm missed the measured one by 4 percentage points in the median, but by 19 to 28 in copper, TiN and AuAl₂, and in an earlier test by 38 in VN."}, "notes": ["The spectrum is that of independent particles, without local fields or spin–orbit coupling. The free electrons' damping isn't calculated, but taken as 0.1 eV. The transitions between bands are smeared by 0.1 eV, and their lifetimes, which would smooth peaks and dips, are left out.", "A reflectance is a flat surface's at normal incidence, and the colour is that of its mirror reflection in daylight. They and ε are means over polarisations. The film is free-standing and has that mean ε, and the sunlight is AM1.5G. The sphere is far smaller than the wavelength, and a value for a range is a mean over photon energy.", "The lowest plasmon is taken as the first energy at which ε₁ rises through zero with an ε₂ under 2, or under 5 if that zero is sharp."], "structure": {"cell": {"a": 2.727, "c": 7.264}, "sites": [["Ru", "1a", 0, 0, 0], ["Rh", "2h", 0.5, 0.5, 0.2501], ["Zn", "1b", 0, 0, 0.5]], "relaxed_in": "r²SCAN", "starting_structure": "a calculated one from the Alexandria database"}, "values": {"unscreened_plasma_energy_of_free_electrons_eV": 5.9, "least_unscreened_plasma_energy_over_polarisations_eV": 4.69, "polarisation_of_plasmon_and_onset": "across c", "lowest_plasmon_eV": null, "interband_onset_eV": null, "reflectance_percent": {"450 nm": 72, "550 nm": 72, "633 nm": 70, "650 nm": 70}, "permittivity_at_633_nm": {"ε1": -13, "ε2": 38}, "interband_ε2": {"0.5 eV": 122, "0.75 eV": 86, "1 eV": 80, "1.25 eV": 73, "1.5 eV": 48, "2 eV": 38, "3 eV": 19, "5 eV": 5.9}, "plasmonic_quality_−ε1/ε2_at_633_nm": 0.35, "colour_CIELAB": {"L*": 87, "a*": 0, "b*": -1, "C*": 1}, "sunlight_absorbed_by_an_opaque_piece_percent": 26, "daylight_through_a_10_nm_film_percent": 10, "width_of_hyperbolic_range_eV": 0.0, "absorption_of_a_small_sphere_in_water_um2_per_um3": {"400 to 700 nm": 7.7, "700 to 1350 nm": 2.3}, "mean_interband_ε2_from_800_to_2500_nm": 78}, "ground_state": {"method": "r²SCAN", "program": "dft", "energy_above_hull_meV_per_atom": 46, "magnetic_order": "none"}, "notes_on_the_results": {"notes": ["The free electrons' plasma energy is 5.90 eV (6.4 across c and 4.7 along c). The plasmon is given for light polarised across c, where the crystal conducts best. That polarisation's ε₁ first rises through zero at 10.46 eV, but with an ε₂ of 2.4 that is too damped to count as a plasmon. With such a loss a zero counts only if its width is under a fifth of its energy, and this one's width is 2.70 eV. That polarisation has no plasmon up to 24 eV.", "For light polarised across c, the ε₂ of the transitions between bands is already over 1 at 0.3 eV, the lowest energy that is looked at, so no onset is given.", "At 633 nm, depending on the polarisation, it reflects 72% across c and 66% along c, a contrast of 5 points by the unrounded values.", "The absorption of a small sphere of it in water has no strong, clear peak between 0.5 and 5 eV, but rises to 80 μm² per μm³ by 5 eV. The sphere's plasmon needs ε₁ near −3.5 and a small ε₂.", "From 0.63 eV to 0.74 eV, ε₁ is negative for one polarisation and positive for another. But to count as hyperbolic it has to be larger in size than ε₂ in both, and no such range is 0.05 eV wide. Within that stretch it comes nearest at 0.68 eV, where ε is −56 + 84i across c and 4.8 + 125i along c."]}, "run_times": {"this_property": ["r²SCAN single point with independent-particle optics (4 atoms, 1,024 k-points, 66 bands, k·p interpolation between the k-points): 47 s on 4 vCPUs (AMD EPYC)."]}}